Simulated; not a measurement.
{"formula": "Cs2HfSe3", "space_group": "Cmcm", "property": "effective masses", "method": {"name": "r²SCAN+rVV10 without spin–orbit coupling or phonons, as the bare bands' conductivity masses, averaged over each edge's carriers at 300 K", "program": "The DFT code and BoltzTraP2 26.3.1", "known_error": "In our tests against HSE06 with spin–orbit coupling, r²SCAN's mean masses were 8% off for the electrons of 12 semiconductors and 13% off for the holes of nine, which were mostly too light."}, "notes": ["A carrier's mass is the harmonic mean over directions.", "The distance to the next band is the least at one k-point, among the states within 0.1 eV of the edge.", "Coordinates of k are in the reciprocal axes of the conventional cell.", "The remaining notes are on the crystal's structure and ground state.", "The gap in r²SCAN+rVV10 is typically 20 to 30% too narrow, by our tests."], "values": {"electron_mass_mₑ": 0.63, "electron_masses_by_direction_mₑ": {"along c": 0.23, "along a": 2.6, "along b": 11}, "electron_density_of_states_mass_mₑ": 1.5, "effective_density_of_conduction_states_at_300_K_per_cm3": 4.7e+19, "conduction_bottom_at": "zone-boundary point k = (1, 0, 0)", "distance_to_the_next_conduction_band_eV": 0.79, "hole_mass_mₑ": 0.55, "hole_masses_by_direction_mₑ": {"along c": 0.19, "along b": 3.5, "along a": 32}, "hole_density_of_states_mass_mₑ": 1.9, "effective_density_of_valence_states_at_300_K_per_cm3": 6.6e+19, "valence_top_at": "zone-boundary point k = (1, 0, 0)", "distance_to_the_next_valence_band_eV": 0.07}, "structure": {"cell": {"a": 12.976, "b": 9.509, "c": 7.082}, "sites": [["Cs", "8g", 0.1535, 0.1633, 0.25], ["Hf", "4c", 0, 0.5805, 0.25], ["Se", "4c", 0, 0.8399, 0.25], ["Se", "8e", 0.3623, 0, 0]], "relaxed_in": "r²SCAN+rVV10", "starting_structure": "a calculated one, made by putting other elements into a structure from the Materials Project or the Crystallography Open Database and relaxing it with the learned potential PET-OMat"}, "ground_state": {"method": "r²SCAN+rVV10", "program": "dft", "energy_above_hull_meV_per_atom": 0, "magnetic_order": "none"}, "run_times": {"this_property": ["r²SCAN+rVV10 single point with band energies, 6 runs (12 atoms, 24 k-points): from 14 s (bands at 32 k-points) to 1.7 min (bands at 320 k-points) on 16 vCPUs, summing to 4.0 min.", "BoltzTraP2, band interpolation and Boltzmann transport (12 atoms, 4 bands, 602 irreducible k-points): 14 s on 4 vCPUs (AMD EPYC).", "Together these used 65 vCPU-minutes."]}}